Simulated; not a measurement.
{"formula": "Rb2KAsO4", "space_group": "I-42m", "property": "relaxed structure and formation energy", "method": {"name": "r²SCAN", "program": "dft", "known_error": "On oxides and halides in our tests, it missed measured formation enthalpies by 0.07 eV per atom and volumes by 1% on average. Its competing phases and elements may have used any of our builds. Put on one zero, their energies agreed within 0.13 meV per atom in nine of ten, but about one magnetic run in fifty ended in another state."}, "notes": ["A learned potential took the relaxation's first steps, and DFT finished it. No distortion of lower symmetry was looked for, except any that an order of spins or orbitals brings, so the crystal may be unstable against one.", "The hull is built from a list of measured and predicted phases of these elements, in the same method. Most of those were relaxed by a learned potential and then loosely by DFT, which in a few left the potential's cell as it was.", "The formation energy is relative to bcc Rb, bcc K, black As (not its usual form) and O₂ molecules.", "Our list of phases has no other structure of this formula, so none was compared.", "The gap in r²SCAN is typically 20 to 30% too narrow, by our tests."], "structure": {"cell": {"a": 6.866, "c": 6.98}, "sites": [["Rb", "4d", 0, 0.5, 0.25], ["K", "2a", 0, 0, 0], ["As", "2b", 0, 0, 0.5], ["O", "8i", 0.1426, 0.1426, 0.3582]], "relaxed_in": "r²SCAN", "before_relaxation": {"source": "a calculated one from the Open Quantum Materials Database", "space_group": "I-42m", "cell": {"a": 6.782, "c": 6.97}, "sites": [["Rb", "4d", 0, 0.5, 0.25], ["K", "2a", 0, 0, 0], ["As", "2b", 0, 0, 0.5], ["O", "8i", 0.1474, 0.1474, 0.3575]]}}, "values": {"formation_energy_eV_per_atom": -1.779, "energy_above_hull_meV_per_atom": 86, "cohesive_energy_eV_per_atom": 3.85, "band_gap_eV": 3.75, "gap_is_direct": false, "least_direct_gap_eV": 3.98, "density_g_per_cm3": 3.52, "volume_Å3_per_atom": 20.57, "magnetic_order": "none", "dimensions_of_bonding": 3, "is_polar": false, "nearest_neighbours_Å": {"As–O": 1.7, "Rb–O": 2.75, "K–O": 2.86}, "neighbours": {"Rb": "4 O at 2.75 Å [RbO₄, with angles of 94 and 148°]", "K": "4 O at 2.86 Å [KO₄, with angles of 58 and 140°]", "As": "4 O at 1.70 Å [AsO₄ tetrahedron]", "O": "1 As at 1.70 Å, 2 Rb at 2.75 Å and 1 K at 2.86 Å"}, "shortest_distances_of_other_pairs_Å": {"Rb–Rb": 3.49, "Rb–K": 3.85}, "lowest_mixture_of_other_formulas": [{"formula": "Rb3AsO4", "space_group": "Pnma", "share_of_atoms": 0.667, "formation_energy_eV_per_atom": -1.857, "structure_is_by_analogy": true}, {"formula": "K3AsO4", "space_group": "Pnma", "share_of_atoms": 0.333, "formation_energy_eV_per_atom": -1.88, "structure_is_by_analogy": true}], "energy_above_that_mixture_meV_per_atom": 86}, "notes_on_the_results": {"notes": ["No moments survive from a start with parallel spins.", "The band gap is indirect, from the zone-boundary point k = (0.5, 0.5, 0) to Γ. The least direct gap lies at Γ. Here k is in the reciprocal axes of the conventional cell."]}, "run_times": {"relaxation_and_ground_state": ["The learned potential PET-MAD, first guess at the structure, which DFT may not use (8 atoms): 15 s on 4 vCPUs (Intel Xeon).", "r²SCAN single point, 2 runs (8 atoms): 10 s (4×4×4 k-mesh, spin-polarised) and 12 s (256 k-points) on 4 vCPUs (Intel Xeon).", "r²SCAN relaxation (8 atoms, 4×4×4 k-mesh, 5 steps): 12 s on 4 vCPUs (Intel Xeon).", "r²SCAN single point with band energies, 3 runs (8 atoms, 4×4×4 k-mesh): from 8 s (bands at 14 k-points) to 21 s (bands at 59 k-points) on 4 vCPUs (Intel Xeon), summing to 38 s.", "Together these used 5.8 vCPU-minutes."]}}